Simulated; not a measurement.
{"formula": "YPt4In4", "space_group": "P6_3/mmc", "property": "shifts of the vibrations at Γ with pressure", "method": {"name": "harmonic modes at Γ, from force constants by perturbation theory in r²SCAN, in cells with 2% less and more volume, with the shape and atoms relaxed", "program": "The DFT code, with our own scripts for the modes and their slopes", "known_error": "In our only test on a metal, Sb, the slope was nearly twice the measured one, while in 14 insulators without moments, half of 62 measured slopes, all under 10 cm⁻¹ per GPa, were met within 0.4."}, "notes": ["A Grüneisen parameter is −d ln ν/d ln V, and a slope is that times the frequency over the bulk modulus, both at zero pressure and 0 K.", "Under 50 cm⁻¹ neither a Grüneisen parameter nor a slope counts as a value, since a small error in the forces can change them much.", "In our tests, two codes' Grüneisen parameters differed by up to 0.15 for lines above 170 cm⁻¹, and mostly by up to 0.4 for those from 90 to 150, and none under 90 was compared. For a line near 90 cm⁻¹ that pressure softens fast, they were −5.9 and −4.4.", "In our tests on 20 non-magnetic metals in r²SCAN, 1.5 times the k-points along each axis changed the highest line's Grüneisen parameter by 3% or less in 18, and by 10 and 14% in the other two.", "The k-points can move a metal's low modes far: in our tests a denser mesh raised one by half in one metal, and made a large imaginary one real in another.", "The values leave out spin–orbit coupling."], "caution": "Some of these results are doubtful; see the notes after them.", "structure": {"cell": {"a": 4.567, "c": 20.069}, "sites": [["Y", "2c", "1/3", "2/3", 0.25], ["Pt", "4f", "1/3", "2/3", 0.0946], ["Pt", "4f", "1/3", "2/3", 0.6799], ["In", "4e", 0, 0, 0.1414], ["In", "4f", "1/3", "2/3", 0.5417]], "relaxed_in": "r²SCAN", "starting_structure": "a calculated one from the Materials Cloud three-dimensional crystals database, as copied in the data set Massive Atomic Diversity"}, "values": {"highest_mode_slope_cm-1_per_GPa": 3.0, "highest_mode_gruneisen_parameter": 2.24, "least_gruneisen_parameter_of_modes_from_50_cm-1": 1.3, "modes": [{"frequency_cm-1": 29, "symmetry": "E2g", "allowed_in": "Raman", "gruneisen_parameter": null, "slope_cm-1_per_GPa": null, "kinetic_energy_and_motion": "Pt 66%, In 25%"}, {"frequency_cm-1": 36, "symmetry": "E2u", "allowed_in": "neither Raman nor infrared", "gruneisen_parameter": null, "slope_cm-1_per_GPa": null, "kinetic_energy_and_motion": "Pt 57%, In 43%"}, {"frequency_cm-1": 50, "symmetry": "E1g", "allowed_in": "Raman", "gruneisen_parameter": null, "slope_cm-1_per_GPa": null, "kinetic_energy_and_motion": "Pt 73%, In 27%"}, {"frequency_cm-1": 63, "symmetry": "B2u", "allowed_in": "neither Raman nor infrared", "gruneisen_parameter": 2.4, "slope_cm-1_per_GPa": 1.2, "kinetic_energy_and_motion": "Pt 61%, In 39%"}, {"frequency_cm-1": 66, "symmetry": "B1g", "allowed_in": "neither Raman nor infrared", "gruneisen_parameter": 2.3, "slope_cm-1_per_GPa": 1.2, "kinetic_energy_and_motion": "Pt 59%, In 33%"}, {"frequency_cm-1": 71, "symmetry": "E1u", "allowed_in": "infrared", "gruneisen_parameter": 2.8, "slope_cm-1_per_GPa": 1.5, "kinetic_energy_and_motion": "Pt 58%, In 36%"}, {"frequency_cm-1": 77, "symmetry": "E2u", "allowed_in": "neither Raman nor infrared", "gruneisen_parameter": 3.0, "slope_cm-1_per_GPa": 1.8, "kinetic_energy_and_motion": "Pt 73%, In 27%"}, {"frequency_cm-1": 78, "symmetry": "E2g", "allowed_in": "Raman", "gruneisen_parameter": 3.1, "slope_cm-1_per_GPa": 1.8, "kinetic_energy_and_motion": "Pt 82%"}, {"frequency_cm-1": 82, "symmetry": "E1g", "allowed_in": "Raman", "gruneisen_parameter": 3.4, "slope_cm-1_per_GPa": 2.1, "kinetic_energy_and_motion": "Pt 88%"}, {"frequency_cm-1": 87, "symmetry": "B1g", "allowed_in": "neither Raman nor infrared", "gruneisen_parameter": 2.2, "slope_cm-1_per_GPa": 1.4, "kinetic_energy_and_motion": "Pt 72%, In 27%"}, {"frequency_cm-1": 90, "symmetry": "A1g", "allowed_in": "Raman", "gruneisen_parameter": 2.0, "slope_cm-1_per_GPa": 1.4, "kinetic_energy_and_motion": "In 58%, Pt 42%"}, {"frequency_cm-1": 94, "symmetry": "A2u", "allowed_in": "infrared", "gruneisen_parameter": 2.4, "slope_cm-1_per_GPa": 1.7, "kinetic_energy_and_motion": "Pt 83%, In 17%"}, {"frequency_cm-1": 97, "symmetry": "B2u", "allowed_in": "neither Raman nor infrared", "gruneisen_parameter": 1.6, "slope_cm-1_per_GPa": 1.2, "kinetic_energy_and_motion": "In 78%, Pt 22%"}, {"frequency_cm-1": 100, "symmetry": "A2u", "allowed_in": "infrared", "gruneisen_parameter": 2.0, "slope_cm-1_per_GPa": 1.5, "kinetic_energy_and_motion": "In 60%, Pt 38%"}, {"frequency_cm-1": 103, "symmetry": "A1g", "allowed_in": "Raman", "gruneisen_parameter": 2.0, "slope_cm-1_per_GPa": 1.6, "kinetic_energy_and_motion": "In 51%, Pt 49%"}, {"frequency_cm-1": 104, "symmetry": "B1g", "allowed_in": "neither Raman nor infrared", "gruneisen_parameter": 1.9, "slope_cm-1_per_GPa": 1.5, "kinetic_energy_and_motion": "Pt 54%, In 46%"}, {"frequency_cm-1": 108, "symmetry": "E2u", "allowed_in": "neither Raman nor infrared", "gruneisen_parameter": 2.7, "slope_cm-1_per_GPa": 2.2, "kinetic_energy_and_motion": "Pt 52%, In 48%"}, {"frequency_cm-1": 108, "symmetry": "E1u", "allowed_in": "infrared", "gruneisen_parameter": 2.7, "slope_cm-1_per_GPa": 2.2, "kinetic_energy_and_motion": "Pt 52%, In 48%"}, {"frequency_cm-1": 120, "symmetry": "A1g", "allowed_in": "Raman", "gruneisen_parameter": 2.7, "slope_cm-1_per_GPa": 2.4, "kinetic_energy_and_motion": "Pt 92%"}, {"frequency_cm-1": 122, "symmetry": "B2u", "allowed_in": "neither Raman nor infrared", "gruneisen_parameter": 2.8, "slope_cm-1_per_GPa": 2.6, "kinetic_energy_and_motion": "Pt 94%"}, {"frequency_cm-1": 129, "symmetry": "E2g", "allowed_in": "Raman", "gruneisen_parameter": 2.4, "slope_cm-1_per_GPa": 2.3, "kinetic_energy_and_motion": "In 80%, Pt 20%"}, {"frequency_cm-1": 129, "symmetry": "E1g", "allowed_in": "Raman", "gruneisen_parameter": 2.4, "slope_cm-1_per_GPa": 2.3, "kinetic_energy_and_motion": "In 80%, Pt 20%"}, {"frequency_cm-1": 151, "symmetry": "E1u", "allowed_in": "infrared", "gruneisen_parameter": 2.3, "slope_cm-1_per_GPa": 2.6, "kinetic_energy_and_motion": "Y 80%, Pt 19%"}, {"frequency_cm-1": 151, "symmetry": "E2g", "allowed_in": "Raman", "gruneisen_parameter": 2.3, "slope_cm-1_per_GPa": 2.7, "kinetic_energy_and_motion": "Y 80%, Pt 19%"}, {"frequency_cm-1": 166, "symmetry": "B1g", "allowed_in": "neither Raman nor infrared", "gruneisen_parameter": 2.3, "slope_cm-1_per_GPa": 2.9, "kinetic_energy_and_motion": "Y 86%"}, {"frequency_cm-1": 166, "symmetry": "A2u", "allowed_in": "infrared", "gruneisen_parameter": 2.5, "slope_cm-1_per_GPa": 3.1, "kinetic_energy_and_motion": "Y 66%, In 22%"}, {"frequency_cm-1": 168, "symmetry": "E1g", "allowed_in": "Raman", "gruneisen_parameter": 2.5, "slope_cm-1_per_GPa": 3.3, "kinetic_energy_and_motion": "In 81%, Pt 19%"}, {"frequency_cm-1": 168, "symmetry": "A2u", "allowed_in": "infrared", "gruneisen_parameter": 2.2, "slope_cm-1_per_GPa": 2.8, "kinetic_energy_and_motion": "In 66%, Y 26%"}, {"frequency_cm-1": 169, "symmetry": "E2u", "allowed_in": "neither Raman nor infrared", "gruneisen_parameter": 2.5, "slope_cm-1_per_GPa": 3.2, "kinetic_energy_and_motion": "In 82%, Pt 18%"}, {"frequency_cm-1": 170, "symmetry": "B2u", "allowed_in": "neither Raman nor infrared", "gruneisen_parameter": 2.33, "slope_cm-1_per_GPa": 3.0, "kinetic_energy_and_motion": "In 77%, Pt 23%"}, {"frequency_cm-1": 171, "symmetry": "E2g", "allowed_in": "Raman", "gruneisen_parameter": 2.4, "slope_cm-1_per_GPa": 3.1, "kinetic_energy_and_motion": "In 80%"}, {"frequency_cm-1": 171, "symmetry": "E1u", "allowed_in": "infrared", "gruneisen_parameter": 2.37, "slope_cm-1_per_GPa": 3.1, "kinetic_energy_and_motion": "In 80%"}, {"frequency_cm-1": 175, "symmetry": "B1g", "allowed_in": "neither Raman nor infrared", "gruneisen_parameter": 2.18, "slope_cm-1_per_GPa": 2.9, "kinetic_energy_and_motion": "In 84%"}, {"frequency_cm-1": 177, "symmetry": "A1g", "allowed_in": "Raman", "gruneisen_parameter": 2.24, "slope_cm-1_per_GPa": 3.0, "kinetic_energy_and_motion": "In 83%, Pt 17%"}], "bulk_modulus_GPa": 132, "percent_change_of_axes_for_1_percent_of_volume": {"a": 0.33, "c": 0.34}}, "ground_state": {"method": "r²SCAN", "program": "dft", "energy_above_hull_meV_per_atom": 0, "magnetic_order": "none"}, "notes_on_the_results": {"notes": ["If it's really a metal, free electrons largely hide the infrared lines.", "A separate calculation of its harmonic spectrum, by frozen waves, found no imaginary mode at its own wavevectors."]}, "run_times": {"this_property": ["r²SCAN relaxation in a fixed cell, 5 runs (18 atoms, 363 k-points): from 12 s (1 step) to 24 s (4 steps) on 16 vCPUs (AMD EPYC), summing to 90 s.", "r²SCAN DFPT Γ-point phonons with their ground state, 3 runs (18 atoms, 363 k-points): 37 to 58 min each on 16 vCPUs (AMD EPYC), summing to 2.2 h.", "Together these used 36 vCPU-hours."]}}